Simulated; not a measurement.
{"formula": "Li3Nb4VO12", "space_group": "P1", "property": "orbital make-up of the electronic states", "method": {"name": "r²SCAN+U (U = 1 eV on V), with Löwdin's projections of the states", "program": "our DFT code", "known_error": "In our tests on eleven compounds of Cr to Ni, VASP's U, which acts on other orbitals than our DFT code's, gave the d states 1 to 9 points more of the valence edge, in one made the lowest empty state another band's, and moved the d states' centre up by up to 0.4 eV and the anion's p down by up to 0.6 in the five where those were compared, while another choice of orbitals often changes a share by 10 to 60% of itself."}, "notes": ["Our DFT code projects the states on free atoms' orbitals, made orthogonal by Löwdin's method, and our own script averages over energy, so counts and shares are approximate.", "A shell's centre is the mean energy of the middle 80% of its filled states, over all its element's atoms, and its marks are the means around their 10% and 90% points. Its count includes its share of the bonds, so a formally empty shell has one too.", "What a shell has below the lowest energy that is counted, as in the 2s bands of N, O and F, is left out, so its count can be short.", "Energies are from the Fermi level, and states are counted down to −12 eV. A shell may have gaps between its marks, so its centre is a mean and needn't be a level. Weight in a distant band can pull a mark far out, and the centre too.", "The U lowers the filled states of the shell that it acts on and raises the empty ones, so these figures depend on its size.", "Densities of states are of both spins, and are converged to about 5%, except beside narrow peaks and in dips. Those at the Fermi level are averaged over about 0.1 eV, so beside a steep edge they take in its tail.", "The rest of the states lies in shells that aren't named, such as most elements' outer s, or in no orbital, as between the atoms. Most metals' empty p shells aren't projected on, so their neighbours' counts and shares take in part of that weight.", "The remaining notes are on the crystal's structure and ground state.", "r²SCAN+U can choose the wrong magnetic order, or give one to a crystal that really has none."], "caution": "The crystal's structure or ground state is in some doubt; see the notes after the results.", "structure": {"cell": {"a": 5.151, "b": 5.548, "c": 7.551, "alpha": 95.49, "beta": 90.03, "gamma": 90.2}, "sites": [["Li", "1a", 0, 0, 0], ["Li", "1a", 0.0036, 0.9986, 0.5051], ["Li", "1a", 0.4992, 0.5009, 0.506], ["Nb", "1a", 0.0044, 0.5623, 0.7111], ["Nb", "1a", 0.4977, 0.0694, 0.2238], ["Nb", "1a", 0.5077, 0.0615, 0.7165], ["Nb", "1a", 0.9969, 0.5783, 0.2183], ["V", "1a", 0.4976, 0.4627, 0.0207], ["O", "1a", 0.1314, 0.6007, 0.9572], ["O", "1a", 0.177, 0.9044, 0.2668], ["O", "1a", 0.1959, 0.2834, 0.6367], ["O", "1a", 0.3029, 0.7835, 0.6408], ["O", "1a", 0.3222, 0.407, 0.2674], ["O", "1a", 0.3666, 0.1041, 0.9588], ["O", "1a", 0.6289, 0.0967, 0.4617], ["O", "1a", 0.6771, 0.4142, 0.7706], ["O", "1a", 0.6858, 0.7757, 0.1356], ["O", "1a", 0.8056, 0.2784, 0.1355], ["O", "1a", 0.8197, 0.91, 0.7665], ["O", "1a", 0.8719, 0.5984, 0.4601]], "relaxed_in": "r²SCAN+U (U = 1 eV on V)", "starting_structure": "a calculated one from the Materials Project"}, "values": {"filled_shells": {"Nb 4d": {"electrons_per_atom": 2.6, "centre_eV": -6.79, "lower_mark_eV": -8.3, "upper_mark_eV": -2.4}, "V 3d": {"electrons_per_atom": 3.4, "centre_eV": -2.31, "lower_mark_eV": -6.8, "upper_mark_eV": -1.0}, "O 2p": {"electrons_per_atom": 4.9, "centre_eV": -5.75, "lower_mark_eV": -7.9, "upper_mark_eV": -4.2}}, "states_at_the_fermi_level_per_eV_per_atom": 0.21, "mean_states_per_eV_per_atom_in_ranges_from_the_fermi_level": {"−1.5 to 0 eV": 0.13, "−0.3 to 0 eV": 0.15, "0 to 0.3 eV": 0.32, "0 to 1.5 eV": 0.51}, "shares_at_the_fermi_level_percent": {"Nb 4d": 81, "O 2p": 13, "V 3d": 3, "the rest": 3}, "states_at_the_fermi_level_per_eV_per_atom_of_its_element": {"Nb 4d": 0.84, "V 3d": 0.14, "O 2p": 0.045}}, "ground_state": {"method": "r²SCAN+U", "program": "our DFT code", "energy_above_hull_meV_per_atom": 30, "magnetic_order": "ferromagnetic"}, "notes_on_the_results": {"notes": ["Within 1.5 eV of the Fermi level the density of states, per eV and atom and averaged over about 0.1 eV, is highest (0.67) at +1.20 eV. Unaveraged, it is under 0.002, as in a gap or a very light band, from about −0.93 to −0.48 eV.", "The remaining notes are on the crystal's structure and ground state.", "The electrons with a U may settle in several states, and this is the lowest that a search found in this cell.", "The ground state's Fermi level lies about 0.5 eV above a gap of about 0.5 eV, with 1 electron between them for every 20 atoms.", "The crystal comes out as a metal with its U, which suits insulators: a U favours moments, and an order of charges or orbitals that would open a gap can be missed."]}, "run_times": {"this_property": ["Our DFT code, r²SCAN+U single point with density of states (20 atoms, 245 k-points, 1,404-point k-mesh for the density of states, spin-polarised): 8.6 min on 16 vCPUs (Intel Xeon)."]}}